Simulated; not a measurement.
{"formula": "RbGeNbS5", "space_group": "P-1", "property": "Bader charges", "method": {"name": "r²SCAN+rVV10, with Bader's analysis of the density", "program": "our DFT code", "known_error": "In our tests on over 100 crystals, our DFT code's and VASP's mean charges of an element differed by 0.01 e in the median, and by about 0.3 e at most, in perchlorates, where our DFT code's match a calculation with all the electrons."}, "notes": ["Sites are numbered by element in the order of the structure's list, and are given only where an element's atoms differ by 0.05 e or more.", "A Bader charge is not an oxidation state: in a salt it's usually smaller, and in an alloy it also counts how the atoms share the space.", "Our own script averages the atoms' charges, and gives any maximum of the density on a bond between two like atoms of a non-metal or metalloid to those atoms.", "The remaining notes are on the crystal's structure and ground state.", "The gap in r²SCAN+rVV10 is typically 20 to 30% too narrow, by our tests."], "values": {"mean_charges_e": {"Rb": 0.85, "Ge": 1.41, "Nb": 2.04, "S": -0.86}, "charges_of_unlike_sites_e": {"S1": -0.87, "S2": -0.9, "S3": -0.87, "S4": -0.85, "S5": -0.81}, "mean_basin_volumes_Å3": {"Rb": 28.2, "Ge": 12.4, "Nb": 12.2, "S": 29.4}}, "structure": {"cell": {"a": 7.049, "b": 7.001, "c": 8.95, "alpha": 70.77, "beta": 78.67, "gamma": 74.73}, "sites": [["Rb", "2i", 0.0814, 0.373, 0.3162], ["Ge", "2i", 0.4806, 0.7074, 0.3781], ["Nb", "2i", 0.2628, 0.9597, 0.994], ["S", "2i", 0.0648, 0.7626, 0.969], ["S", "2i", 0.1952, 0.8813, 0.2943], ["S", "2i", 0.2718, 0.1349, 0.7001], ["S", "2i", 0.4292, 0.2511, 1.002], ["S", "2i", 0.4362, 0.6152, 0.6471]], "relaxed_in": "r²SCAN+rVV10", "starting_structure": "a calculated one from the Open Quantum Materials Database"}, "ground_state": {"method": "r²SCAN+rVV10", "program": "our DFT code", "energy_above_hull_meV_per_atom": 17, "magnetic_order": "none"}, "run_times": {"this_property": ["Our DFT code, r²SCAN+rVV10 single point with Bader charges (16 atoms, 120 k-points): 35 s on 16 vCPUs (Intel Xeon)."]}}